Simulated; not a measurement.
{"formula": "SrCu3S3", "space_group": "P6_3/m", "property": "Bader charges", "method": {"name": "r²SCAN, with Bader's analysis of the density", "program": "our DFT code", "known_error": "In our tests on over 100 crystals, our DFT code's and VASP's mean charges of an element differed by 0.01 e in the median, and by about 0.3 e at most, in perchlorates, where our DFT code's match a calculation with all the electrons."}, "notes": ["A Bader charge is not an oxidation state: in a salt it's usually smaller, and in an alloy it also counts how the atoms share the space.", "Our own script averages the atoms' charges, and gives any maximum of the density on a bond between two like atoms of a non-metal or metalloid to those atoms.", "Electrons between the atoms, as in an electride, count as an atom's unless the density has a maximum there."], "structure": {"cell": {"a": 9.524, "c": 3.764}, "sites": [["Sr", "2c", "1/3", "2/3", 0.25], ["Cu", "6h", 0.3199, 0.0234, 0.25], ["S", "6h", 0.3988, 0.2838, 0.25]], "relaxed_in": "r²SCAN", "starting_structure": "a calculated one from the Alexandria database"}, "values": {"mean_charges_e": {"Sr": 1.53, "Cu": 0.52, "S": -1.03}, "mean_basin_volumes_Å3": {"Sr": 18.3, "Cu": 16.1, "S": 25.5}}, "ground_state": {"method": "r²SCAN", "program": "our DFT code", "energy_above_hull_meV_per_atom": 45, "magnetic_order": "none"}, "notes_on_the_results": {"notes": ["The basins leave out 3% of the cell, where the density is under 0.001 electrons per bohr³."]}, "run_times": {"this_property": ["Our DFT code, r²SCAN single point with Bader charges (14 atoms, 351 k-points): 7 s on 16 vCPUs (AMD EPYC)."]}}